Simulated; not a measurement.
{"material": "P6/mmm ThIr₅(0001) on P6₃/mmc NiSb(0001)", "family": "joints between two conductors", "design": {"substrate": "NiSb", "film": "ThIr5", "fit": 1}, "method": "One abrupt interface between two stoichiometric slabs in vacuum, at 0 K, with the film strained to the substrate. Indices are on the axes of each space group's standard setting. Each crystal was relaxed beforehand in r²SCAN+rVV10 in VASP. The learned potential PET-MAD ranked its faces and endings, and with D3 chose the arrangement, and but for magnetic metals and some other magnets set the film's thinning and inner displacements and each slab's far face, which DFT holds as they are. r²SCAN+rVV10 in our DFT code (PAW, 480 eV, dipole correction) relaxed up to 6 Å on each side of the interface, and the same atoms of each slab alone, for up to three pairs of endings. The values are those of the pair with the highest work of separation less the cost of its two cuts, which is the potential's less what the bare slabs gain in DFT.", "check_against_measurements": {"summary": "The works were compared with published values for 30 pairs. The 6 pairs of solid elements, whose values rest on estimated surface energies, were 0.27 J/m² off (root mean square), but the 24 of a metal on a carbide, nitride or boride, mostly measured as liquid drops and then raised by 28% (the median by which the solid metals' calculated surface energies exceed their liquids' measured surface tensions), were 1.3 J/m² too high on average, and their differences hardly beat predicting none (1.15 against 1.26 J/m²). The work functions of 41 faces, nearly all of elements, were 0.31 eV off, and 0.11 eV too low on average. Works between other compounds, and the distance, are unchecked. About a fifth of the library was added after this comparison: most of its magnets, ordered alloys and semimetals, every crystal of over 24 atoms, and those with Pr, Nd or a noble gas.", "properties": {"work of separation": {"bar": "missed, with an error in a change of 1.18 J/m², against a bar of 0.45 and 1.44 for predicting no change", "least_change_taken_as_resolved": "1.45 J/m²"}, "contact potential": {"bar": "missed, with an error in a change of 0.41 eV, against a bar of 0.30 and 0.82 for predicting no change", "least_change_taken_as_resolved": "0.45 eV"}}}, "warnings": ["Nothing tests how far the two crystals would react in time, or whether this interface could be grown. Other faces, endings or oxygen contents can give very different values."], "caution": "Some of these results are doubtful; see the notes after them.", "substrate": {"formula": "NiSb", "space_group": "P6_3/mmc", "lattice_lengths_A": [3.915, 3.915, 5.102], "face": "(0001)", "cells_in_the_ending": 1, "outer_planes_before_relaxing": "Ni, Sb at 1.3 Å, Ni at 2.6 Å", "on_the_relaxed_bare_face": "each element's outermost atom lies at a depth of 0.0 Å for Ni and 0.7 Å for Sb", "bare_work_function_eV": 4.55}, "film": {"formula": "ThIr5", "space_group": "P6/mmm", "lattice_lengths_A": [5.281, 5.281, 4.333], "face": "(0001)", "cells_in_the_ending": 1, "outer_planes_before_relaxing": "Ir₃, ThIr₂ at 2.2 Å", "on_the_relaxed_bare_face": "each element's outermost atom lies at a depth of 0.0 Å for Ir and 1.8 Å for Th", "note": "The lattice lengths are the unstrained crystal's, and the bare levels the strained film's.", "bare_work_function_eV": 5.52}, "fit": "4 cells of ThIr₅(0001) on 7 of NiSb(0001), with [2-1-10] along [5-4-10], in 92.9 Å² and 142 atoms; the film is strained by −1.9% and −1.9% in the plane and +1.4% along its normal", "values": {"work_of_separation_J_per_m2": 3.96, "shortest_distance_across_A": 2.3, "contact_potential_eV": 0.97}, "standard_errors": {}, "definitions": {"work_of_separation_J_per_m2": "The energy to part the interface into two relaxed slabs, with the film still strained.", "shortest_distance_across_A": "The shortest distance between an atom of the substrate and one of the film.", "contact_potential_eV": "The film's work function less the substrate's, on the bare faces that join."}, "search": ["the learned potential PET-MAD, with D3's dispersion, relaxed 32 placings of 4 pairs of endings, and has a work of separation of 4.21 J/m² for this one", "NiSb ends, before relaxing and in one cell of its face, in Ni, Sb at 1.3 Å, Ni at 2.6 Å", "ThIr₅ ends, before relaxing and in one cell of its face, in Ir₃, ThIr₂ at 2.2 Å"], "other_endings": ["in the same DFT with ThIr₅ ending in ThIr₂, Ir₃ at 2.2 Å, which ranks 0.52 J/m² behind: contact potential +0.07 eV and work of separation 3.43 J/m², with a bare work function of 4.62 eV for ThIr₅ and Ir–Ni nearest across (its joined cell's furthest atom, of Ni, moved 1.25 Å; less sure, for a rearranged joined cell, a rearranged bare slab and a slab that may have changed form)", "in the same DFT with NiSb ending in Sb, Ni at 1.3 Å, Sb at 2.6 Å, which ranks 1.06 J/m² behind: contact potential +0.70 eV and work of separation 2.88 J/m², with a bare work function of 4.82 eV for NiSb and Ir–Sb nearest across (its joined cell's furthest atom, of Ir, moved 0.60 Å; less sure, for a slab that may have changed form)"], "bonding": "shortest distance across 2.30 Å (Ir–Ni, the film's atom first); contacts within 1.17 times their covalent radii and 0.7 Å of both atoms' shortest: Ir–Ni 29.1 per nm² at 2.30–3.09 Å, Ir–Sb 9.7 per nm² at 2.66–3.17 Å, Th–Ni 1.1 per nm² at 3.00 Å", "structure": {"cell_A": [[-1.957, 10.171, 0.0], [-7.83, -6.781, 0.0], [0.0, 0.0, 38.4]], "symbols": "Sb Ni Sb Ni Sb Ni Sb Ni Sb Ni Sb Ni Sb Ni Sb Ni Sb Ni Sb Ni Sb Ni Sb Ni Sb Ni Sb Ni Sb Ni Sb Ni Sb Ni Sb Ni Sb Ni Sb Ni Sb Ni Sb Ni Sb Ni Sb Ni Sb Ni Sb Ni Sb Ni Sb Ni Sb Ni Sb Ni Sb Ni Sb Ni Sb Ni Sb Ni Sb Ni Th Ir Ir Ir Ir Ir Th Ir Ir Ir Ir Ir Th Ir Ir Ir Ir Ir Th Ir Ir Ir Ir Ir Th Ir Ir Ir Ir Ir Th Ir Ir Ir Ir Ir Th Ir Ir Ir Ir Ir Th Ir Ir Ir Ir Ir Th Ir Ir Ir Ir Ir Th Ir Ir Ir Ir Ir Th Ir Ir Ir Ir Ir Th Ir Ir Ir Ir Ir", "substrate_atoms": 70, "positions_from_the_learned_potential_A": [[-3.91, -2.26, 7.27], [-5.87, -3.39, 8.49], [-5.87, -1.13, 9.68], [-5.87, -3.39, 11.03], [-3.91, -2.26, 12.28], [-5.87, -3.39, 13.55], [-5.84, -1.15, 14.81], [-5.87, -3.35, 16.16], [-3.96, -2.21, 17.78], [-6.11, -3.3, 18.65], [-5.87, 1.13, 7.27], [-7.83, -0.0, 8.49], [-7.83, 2.26, 9.68], [-7.83, -0.0, 11.03], [-5.87, 1.13, 12.28], [-7.83, -0.0, 13.55], [-7.84, 2.27, 14.82], [-7.84, -0.03, 15.98], [-5.74, 1.0, 17.29], [-7.86, 0.36, 18.34], [-1.96, 1.13, 7.27], [-3.91, -0.0, 8.49], [-3.91, 2.26, 9.68], [-3.92, -0.0, 11.03], [-1.96, 1.13, 12.28], [-3.91, -0.0, 13.55], [-3.88, 2.22, 14.81], [-3.81, -0.09, 16.18], [-1.81, 1.01, 17.59], [-3.57, 0.17, 19.15], [-3.91, 4.52, 7.27], [-5.87, 3.39, 8.49], [-5.87, 5.65, 9.68], [-5.87, 3.39, 11.03], [-3.91, 4.52, 12.28], [-5.87, 3.39, 13.55], [-5.9, 5.68, 14.85], [-5.86, 3.39, 15.96], [-3.99, 4.47, 17.46], [-5.9, 3.18, 18.3], [-7.83, 4.52, 7.27], [-9.79, 3.39, 8.49], [-7.83, -4.52, 9.68], [-1.96, 10.17, 11.03], [-7.83, 4.52, 12.28], [0.0, 0.0, 13.55], [-7.81, -4.51, 14.85], [-7.81, -6.76, 16.13], [-7.9, 4.52, 17.54], [-8.11, 2.51, 19.52], [-7.83, -2.26, 7.27], [-1.96, 3.39, 8.49], [-1.96, 5.65, 9.68], [-1.96, 3.39, 11.03], [-7.83, -2.26, 12.28], [-1.96, 3.39, 13.55], [-1.99, 5.68, 14.8], [-1.97, 3.46, 15.97], [-7.92, -2.09, 17.56], [-2.01, 3.33, 18.29], [-1.96, 7.91, 7.27], [-3.91, 6.78, 8.49], [-1.96, -1.13, 9.68], [-3.92, 6.78, 11.03], [-1.96, 7.91, 12.28], [-3.91, 6.78, 13.55], [-1.95, -1.13, 14.83], [-3.95, 6.77, 16.13], [-2.1, 8.01, 17.44], [-3.99, 6.55, 18.7], [-7.15, -2.95, 30.95], [-6.17, -0.14, 31.13], [-4.21, -2.37, 31.13], [-4.64, 7.79, 28.92], [-4.96, -3.7, 28.93], [-4.97, -1.07, 28.92], [-7.15, -2.95, 26.55], [-6.17, -0.12, 26.77], [-4.21, -2.39, 26.77], [-2.68, -2.29, 24.49], [-4.89, -3.71, 24.6], [-5.02, -1.1, 24.52], [-7.22, -2.93, 22.59], [-6.17, -0.11, 22.29], [-4.27, -2.42, 22.34], [-2.59, -1.91, 20.38], [-6.17, 6.23, 20.17], [-5.22, -1.44, 20.19], [-8.12, 2.13, 30.95], [-7.15, 4.95, 31.13], [-5.19, 2.72, 31.13], [-3.67, 2.71, 28.92], [-5.94, 1.38, 28.93], [-5.95, 4.02, 28.92], [-8.12, 2.13, 26.55], [-7.15, 4.97, 26.77], [-5.19, 2.7, 26.77], [-3.69, 2.76, 24.61], [-5.9, 1.34, 24.58], [-6.01, 3.96, 24.49], [-7.99, 2.19, 22.47], [-7.21, 5.11, 22.38], [-5.03, 2.43, 22.39], [-3.74, 2.59, 20.04], [-5.98, 1.11, 19.96], [-6.07, 3.73, 20.55], [-3.23, 0.44, 30.95], [-2.26, 3.25, 31.13], [-0.29, 1.02, 31.13], [-8.56, 4.4, 28.92], [-1.05, -0.31, 28.93], [-1.06, 2.32, 28.92], [-3.23, 0.44, 26.55], [-2.25, 3.27, 26.77], [-0.3, 1.0, 26.77], [-6.63, -5.69, 24.55], [-0.99, -0.31, 24.56], [-1.14, 2.29, 24.45], [-3.13, 0.34, 22.37], [-2.48, 3.3, 22.29], [-0.28, 0.93, 22.27], [-6.54, -5.3, 20.17], [-0.89, -0.03, 19.89], [-0.95, 2.68, 20.33], [-4.21, 5.53, 30.95], [-3.24, 8.34, 31.13], [-1.27, 6.11, 31.13], [-7.58, -0.68, 28.92], [-2.02, 4.77, 28.93], [-2.04, 7.41, 28.92], [-4.21, 5.52, 26.55], [-3.23, 8.36, 26.77], [-1.28, 6.09, 26.77], [-7.61, -0.64, 24.51], [-2.0, 4.76, 24.53], [-2.07, 7.39, 24.61], [-4.27, 5.56, 22.54], [-2.97, 8.43, 22.36], [-1.42, 6.2, 22.32], [-7.75, -1.07, 20.29], [-2.41, 4.94, 20.16], [-1.99, 7.54, 20.09]], "relaxed_positions_A": [[-3.91, -2.26, 7.27], [-5.87, -3.39, 8.49], [-5.87, -1.13, 9.68], [-5.87, -3.39, 11.03], [-3.91, -2.26, 12.28], [-5.87, -3.39, 13.55], [-5.85, -1.16, 14.82], [-5.88, -3.35, 16.15], [-4.01, -2.27, 17.73], [-6.15, -3.34, 18.7], [-5.87, 1.13, 7.27], [-7.83, -0.0, 8.49], [-7.83, 2.26, 9.68], [-7.83, -0.0, 11.03], [-5.87, 1.13, 12.28], [-7.83, 0.0, 13.55], [-7.85, 2.26, 14.84], [-7.82, -0.05, 16.0], [-5.75, 0.98, 17.31], [-7.84, 0.32, 18.42], [-1.96, 1.13, 7.27], [-3.91, -0.0, 8.49], [-3.91, 2.26, 9.68], [-3.92, -0.0, 11.03], [-1.96, 1.13, 12.28], [-3.91, 0.0, 13.55], [-3.9, 2.23, 14.84], [-3.84, -0.09, 16.15], [-1.82, 1.01, 17.67], [-3.73, 0.01, 18.94], [-3.91, 4.52, 7.27], [-5.87, 3.39, 8.49], [-5.87, 5.65, 9.68], [-5.87, 3.39, 11.03], [-3.91, 4.52, 12.28], [-5.87, 3.39, 13.55], [-5.9, 5.68, 14.85], [-5.9, 3.41, 15.98], [-4.0, 4.49, 17.4], [-5.87, 3.16, 18.33], [-7.83, 4.52, 7.27], [-9.79, 3.39, 8.49], [-7.83, -4.52, 9.68], [-1.96, 10.17, 11.03], [-7.83, 4.52, 12.28], [0.0, 0.0, 13.55], [-7.83, -4.51, 14.87], [-7.83, -6.76, 16.15], [-7.92, 4.5, 17.59], [-8.09, 2.46, 19.53], [-7.83, -2.26, 7.27], [-1.96, 3.39, 8.49], [-1.96, 5.65, 9.68], [-1.96, 3.39, 11.03], [-7.83, -2.26, 12.28], [-1.96, 3.39, 13.55], [-1.99, 5.68, 14.82], [-1.98, 3.45, 15.99], [-7.93, -2.13, 17.52], [-2.08, 3.36, 18.34], [-1.96, 7.91, 7.27], [-3.91, 6.78, 8.49], [-1.96, -1.13, 9.68], [-3.92, 6.78, 11.03], [-1.96, 7.91, 12.28], [-3.91, 6.78, 13.55], [-1.95, -1.13, 14.84], [-3.94, 6.79, 16.11], [-2.07, 7.98, 17.45], [-4.01, 6.56, 18.67], [-7.19, -2.95, 31.0], [-6.22, -0.14, 31.18], [-4.25, -2.37, 31.18], [-4.69, 7.79, 28.97], [-5.0, -3.71, 28.98], [-5.02, -1.07, 28.97], [-7.19, -2.95, 26.6], [-6.21, -0.12, 26.82], [-4.26, -2.39, 26.82], [-2.76, -2.12, 24.54], [-4.77, -3.77, 24.64], [-5.18, -1.21, 24.55], [-7.23, -2.94, 22.73], [-6.33, -0.13, 22.32], [-4.27, -2.47, 22.38], [-2.65, -1.97, 20.36], [-6.19, 6.19, 20.19], [-5.29, -1.48, 20.27], [-8.17, 2.13, 31.0], [-7.19, 4.94, 31.18], [-5.23, 2.72, 31.18], [-3.71, 2.7, 28.97], [-5.98, 1.38, 28.98], [-6.0, 4.02, 28.97], [-8.17, 2.13, 26.6], [-7.19, 4.97, 26.82], [-5.24, 2.7, 26.82], [-3.77, 2.87, 24.65], [-5.81, 1.27, 24.57], [-6.18, 3.84, 24.55], [-8.08, 2.22, 22.52], [-7.21, 5.09, 22.43], [-5.04, 2.46, 22.42], [-3.72, 2.47, 20.09], [-5.99, 1.09, 20.04], [-6.1, 3.7, 20.56], [-3.28, 0.44, 31.0], [-2.3, 3.25, 31.18], [-0.34, 1.02, 31.18], [-8.6, 4.4, 28.97], [-1.09, -0.32, 28.98], [-1.1, 2.32, 28.97], [-3.27, 0.44, 26.6], [-2.3, 3.27, 26.82], [-0.34, 1.0, 26.82], [-6.69, -5.54, 24.6], [-0.89, -0.34, 24.57], [-1.28, 2.21, 24.53], [-3.24, 0.33, 22.38], [-2.48, 3.29, 22.34], [-0.35, 1.02, 22.34], [-6.59, -5.37, 20.26], [-1.05, 0.01, 20.02], [-0.94, 2.76, 20.34], [-4.25, 5.52, 31.0], [-3.28, 8.33, 31.18], [-1.32, 6.11, 31.18], [-7.62, -0.69, 28.97], [-2.07, 4.77, 28.98], [-2.08, 7.41, 28.97], [-4.25, 5.52, 26.6], [-3.28, 8.36, 26.82], [-1.32, 6.09, 26.82], [-7.69, -0.51, 24.58], [-1.95, 4.73, 24.57], [-2.21, 7.32, 24.61], [-4.28, 5.55, 22.71], [-3.05, 8.4, 22.36], [-1.42, 6.16, 22.32], [-7.85, -1.29, 20.26], [-2.6, 4.95, 20.21], [-2.01, 7.51, 20.11]], "largest_force_eV_per_A": 0.062}, "notes_on_the_results": {"warnings": ["The joined cell has rearranged, moving an atom of Ni in NiSb by 2.1 Å, and another search could end elsewhere.", "Alone, the slab of NiSb has rearranged, moving an atom of Ni by 2.7 Å. Its bare levels are that slab's, and the work is measured against it.", "In the joined cell, through much of the slab of ThIr₅, some distances between neighbours have changed by about 0.3 Å beyond any strain, so it may no longer have the structure that is named."]}, "run_times": ["structure search with the learned potential PET-MAD and D3 (142 atoms): 371 s on 16 vCPUs (AMD EPYC).", "r²SCAN+rVV10 relaxation of a slab in our DFT code, 9 runs (70 to 142 atoms): 72 to 3,924 s each on 16 vCPUs (AMD EPYC, Intel Xeon).", "r²SCAN+rVV10 single point of a slab in our DFT code, 3 runs (142 atoms): 241 to 443 s each on 60 vCPUs (AMD EPYC).", "r²SCAN+rVV10 single point of a slab in our DFT code, 4 runs (70 to 72 atoms): 106 to 203 s each on 16 vCPUs (AMD EPYC, Intel Xeon)."]}